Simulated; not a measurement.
{"formula": "As2S3", "space_group": "P2_1/c", "property": "sound speeds, the Debye temperature, and rough estimates of the thermal conductivity", "method": {"name": "Christoffel's equation for sound, starting from the crystal as relaxed in r²SCAN", "program": "dft", "run_in": "r²SCAN", "by_quantity": ["Debye temperature, longitudinal speed of sound, transverse speed of sound: r²SCAN, from the elastic constants"], "in_general": "The elastic constants, from strained cells in the ground state's own method, give the speeds and the Debye temperature. Cahill's model gives the conductivity of a glass, and Slack's formula a rough one for the crystal, with no scattering calculated and the anharmonicity guessed from Poisson's ratio. In our test on 51 measured crystals, with r²SCAN's elastic constants, Slack's was typically off by a factor of 2.6, either way. The ground state's own program gives the stresses. Our own scripts fit the elastic constants to them, and apply the published formulas.", "caveats": ["r²SCAN has no long-range dispersion forces, so any speed that rests on contacts between neutral layers, chains or molecules is unsure."]}, "notes": ["r²SCAN has no long-range dispersion forces, so any speed that rests on contacts between neutral layers, chains or molecules is unsure."], "caution": "Some of these results are doubtful; see the notes after them.", "structure": {"cell": {"a": 4.481, "b": 10.083, "c": 12.201, "beta": 111.1}, "sites": [["As", "4e", 0.0865, 0.3092, 0.2325], ["As", "4e", 0.3701, 0.1792, 0.0172], ["S", "4e", 0.0493, 0.7148, 0.1215], ["S", "4e", 0.166, 0.1132, 0.1548], ["S", "4e", 0.391, 0.6293, 0.9019]], "relaxed_in": "r²SCAN", "starting_structure": "a measured one from the Crystallography Open Database"}, "values": {"longitudinal_sound_speed_of_a_polycrystal_in_km/s": 2.81, "shear_sound_speed_of_a_polycrystal_in_km/s": 1.63, "Debye_mean_of_the_sound_speeds_in_km/s": 1.54, "highest_sound_speed_in_any_direction_in_km/s": 5.14, "lowest_sound_speed_in_any_direction_in_km/s": 0.74, "acoustic_impedance_of_a_polycrystal_in_MRayl": 8.9, "Debye_temperature_from_the_elastic_constants_in_K": 156, "least_lattice_thermal_conductivity_at_300_K_by_Cahill's_model_in_W/(m_K)": 0.38, "lattice_thermal_conductivity_at_300_K_by_Slack's_formula_in_W/(m_K)": 0.4}, "notes_on_the_results": {"notes": ["Sound, from the elastic constants by the DFT code's r²SCAN: in a polycrystal 2.81 km/s lengthwise and 1.63 in shear, from a bulk modulus of 13.8 GPa, a shear modulus of 8.4 GPa and a density of 3.18 g/cm³. Its acoustic impedance is 8.9 MRayl.", "The three waves' speeds in km/s are 2.62, 2.39 and 0.76 along a; 2.10, 1.52 and 0.74 along b; 4.99, 2.41 and 1.37 along c. Over all directions they range from 0.74 to 5.14.", "Debye temperature: 156 K, from a mean speed of 1.54 km/s, which is over the single crystal's directions and weights the slowest waves most.", "Cahill's model gives 0.38 W/(m K) at 300 K for the conductivity that its lattice would have as a glass, which is roughly the least that it could have.", "Slack's formula gives 0.36 W/(m K) at 300 K, for 20 atoms in the primitive cell and a Grüneisen parameter of 1.48, which is only guessed from Poisson's ratio, 0.25. No scattering of phonons was calculated. That is under the value for a glass, so one of the two estimates has failed here."]}, "run_times": {"this_calculation": ["r²SCAN relaxation in a fixed cell for the elastic constants, 9 runs (20 atoms, 40 k-points): from 31 s (1 step) to 2.2 min (8 steps) on 16 vCPUs (AMD EPYC), summing to 11 min."]}}